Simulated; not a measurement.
{"formula": "SnGe2Cl6", "space_group": "C2/c", "property": "Mössbauer parameters", "of": {"nucleus": "119Sn"}, "method": {"name": "r²SCAN+rVV10", "program": "dft", "known_error": "In our tests its isomer shifts missed 27 measured ones by 0.12 mm/s on average, and its splittings were typically a quarter off, and too large for tin(II)."}, "notes": ["The parameters are for atoms at rest. Velocities are for the γ ray of 23.87 keV. The splitting has the sign of eQVzz, for the excited level's tabulated quadrupole moment Q of −132 mb (Stone, IAEA, INDC(NDS)-0833, 2021).", "The isomer shift is against CaSnO₃ or SnO₂, from the density at the nucleus by a straight line that is fitted to the measured shifts of 27 sites. How well it ranks similar crystals hasn't been tested.", "Spin–orbit coupling is left out, which can move the gradients at and beside Sn. In our tests it moved some heavy elements' by next to nothing, and Bi's in Bi₂Se₃ by over half.", "The remaining notes are on the crystal's structure and ground state.", "The gap of a halide in r²SCAN+rVV10 is typically 25 to 35% too narrow, by our tests."], "caution": "The crystal's structure or ground state is in some doubt; see the notes after the results.", "values": {"sites": {"Sn": {"isomer_shift_mm_per_s": 3.8, "quadrupole_splitting_mm_per_s": 1.1, "Vzz_1e21_V_per_m2": -13.3, "asymmetry": 0.07, "Vzz_axis": "along b"}}}, "structure": {"cell": {"a": 15.863, "b": 9.891, "c": 6.489, "beta": 104.07}, "sites": [["Sn", "4e", 0, 0.1256, 0.25], ["Ge", "8f", 0.2125, 0.4514, 0.0183], ["Cl", "8f", 0.0954, 0.0671, 0.6605], ["Cl", "8f", 0.1057, 0.4269, 0.6815], ["Cl", "8f", 0.1845, 0.2567, 0.1806]], "relaxed_in": "r²SCAN+rVV10", "starting_structure": "a calculated one from the Alexandria database"}, "ground_state": {"method": "r²SCAN+rVV10", "program": "dft", "energy_above_hull_meV_per_atom": 40, "magnetic_order": "none"}, "notes_on_the_results": {"notes": ["By Löwdin's projections, Sn's valence shell holds 1.89 s and 1.40 p electrons, of which the p orbital along the axis of Vzz holds 0.56 electrons, and the two across it 0.42 each on average. These counts move charge from anions to cations, so they compare only between sites with like neighbours, and to about 0.03 electron. In our tests an imbalance of under 0.2 electron followed the gradient poorly. In a few test crystals an s electron was worth about +3.6 mm/s of shift, and a p electron −0.4.", "The remaining notes are on the crystal's structure and ground state.", "The crystal's relaxation moved far from the starting structure."]}, "run_times": {"this_property": ["r²SCAN+rVV10 single point with electric field gradients (18 atoms, 80 k-points): 15 s on 16 vCPUs (Intel Xeon).", "r²SCAN+rVV10 single point (18 atoms, 80 k-points): 26 s on 16 vCPUs (Intel Xeon).", "Together these used 11 vCPU-minutes."]}}